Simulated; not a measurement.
{"formula": "CuIn5Se4S4", "space_group": "P-42m", "property": "band gap under pressure", "method": {"name": "r²SCAN+rVV10, from cells of slightly less and more volume with the shape and atoms relaxed, at 0 K", "program": "dft", "known_error": "In our tests of r²SCAN on nine mostly stiff crystals without moments, the gap's dE/d ln V was on average 1.0 eV from the measured one and its dE/dP 7 meV per GPa, though a soft crystal's error per GPa can be many times that."}, "notes": ["The remaining notes are on the crystal's structure and ground state.", "r²SCAN+rVV10 puts Cu's and Ag's filled d levels too high, so such a compound's gap is typically 0.6 to 1.1 eV too narrow, and can close."], "caution": "Some of these results are doubtful; see the notes after them.", "structure": {"cell": {"a": 5.673, "c": 11.212}, "sites": [["Cu", "1a", 0, 0, 0], ["In", "1b", 0.5, 0.5, 0.5], ["In", "4m", 0, 0.5, 0.2256], ["Se", "4n", 0.2243, 0.2243, 0.3782], ["S", "4n", 0.2512, 0.2512, 0.8993]], "relaxed_in": "r²SCAN+rVV10", "starting_structure": "a calculated one, made by putting other elements into a structure from the Materials Project or the Crystallography Open Database and relaxing it with the learned potential PET-OMat"}, "values": {"gap_slope_with_pressure_meV_per_GPa": 20.5, "gap_slope_with_log_volume_eV": -0.8, "least_direct_gap_slope_with_log_volume_eV": -0.8, "hydrostatic_bulk_modulus_GPa": 39.0}, "ground_state": {"method": "r²SCAN+rVV10", "program": "dft", "energy_above_hull_meV_per_atom": 32, "band_gap_eV": 0.6, "magnetic_order": "none"}, "notes_on_the_results": {"notes": ["With 2% less and more volume (steps of 0.02 in ln V), and the shape and atoms relaxed, the pressure changes by +0.82 and −0.74 GPa, which is a bulk modulus of 39.0 GPa. Each 1% of volume changes a by 0.30% and c by 0.40%.", "The r²SCAN+rVV10 gap changes by +18 meV when squeezed and by −14 meV when stretched, so dE/d ln V is −0.80 eV and dE/dP is 20.5 meV per GPa.", "The gap stays direct, so the least direct gap has nearly the same slope.", "A slope of under 1 eV in the volume is within the method's error, so even its sign is unsure."]}, "run_times": {"this_property": ["r²SCAN+rVV10 relaxation in a fixed cell, 5 runs (14 atoms, 100 k-points): from 14 s (1 step) to 28 s (5 steps) on 16 vCPUs (AMD EPYC), summing to 1.9 min.", "r²SCAN+rVV10 single point with band energies, 3 runs (14 atoms, 64 k-points, bands at 46 k-points): 16 to 19 s each on 16 vCPUs (AMD EPYC), summing to 54 s.", "Together these used 45 vCPU-minutes."]}}